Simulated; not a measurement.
{"formula": "Ag2B2SeS3", "space_group": "C2", "property": "point defect", "of": {"defect": "S vacancy", "site": ["S", "4c", 0.2593, 0.2235, 0.3529]}, "method": {"name": "DD-RSH-CAM supercell at one k-point, with the atoms held where r²SCAN left them after a search in PBEsol, and corrected for its size", "program": "VASP 6.6.1, with our DFT code for the band gap and the permittivities, and pydefect 0.10.1 for the correction", "known_error": "Seven anion vacancies' levels were 0.2 eV from measured ones on average."}, "notes": ["The remaining notes are on the crystal's structure and ground state.", "r²SCAN puts Cu's and Ag's filled d levels too high, so such a compound's gap is typically 0.6 to 1.1 eV too narrow, and can close."], "caution": "Some of these results are doubtful; see the notes after them.", "structure": {"cell": {"a": 10.075, "b": 5.472, "c": 5.699, "beta": 121.21}, "sites": [["Ag", "4c", 0.1391, 0, 0.8991], ["B", "4c", 0.1289, 0.463, 0.3893], ["Se", "2a", 0, 0.6348, 0], ["S", "2b", 0, 0.296, 0.5], ["S", "4c", 0.2593, 0.2235, 0.3529]], "relaxed_in": "r²SCAN", "starting_structure": "a guess, made by putting other elements into a known structure and scaling its cell"}, "values": {"host_band_gap_eV": 3.03, "stable_charges": [2, 0, -1, -2], "transition_levels": [{"charges": "+2/0", "above_valence_band_eV": 1.23, "below_conduction_band_eV": 1.8}, {"charges": "0/-1", "above_valence_band_eV": 2.19, "below_conduction_band_eV": 0.85}, {"charges": "-1/-2", "above_valence_band_eV": 2.6, "below_conduction_band_eV": 0.44}]}, "ground_state": {"method": "r²SCAN", "program": "our DFT code", "energy_above_hull_meV_per_atom": 83, "magnetic_order": "none"}, "notes_on_the_results": {"notes": ["Charges from +2 to −2 were calculated, in a supercell of 48 atoms whose images lie 9.8 Å apart. There, at one mean-value k-point, away from Γ, VASP relaxed 15 defect structures with PBEsol, and then, with r²SCAN, the best at each charge that the defect held. A relaxation stops, often at its first step in the second functional, once it is predicted to gain under 4 meV more in the first or 8 meV in the second, and that gain is counted. One that runs out of steps may have up to 50 meV left. The size correction (after Kumagai and Oba) uses a static permittivity of 9.3 to 10.5 by axis. Of two sites it is on the one that is lowest at a charge of +2, by 0.39 eV in PBEsol. Its other charges were started only there, and on another site its levels may differ.", "VASP then ran DD-RSH-CAM on five of the defect's structures and on the perfect cell, with the atoms held. Those are the states that were stable in r²SCAN or might become so, and the hybrid hasn't tested any other charge. The valence-band top is the perfect cell's highest level, moved by r²SCAN's step from its k-point to the true top, and the gap of 3.0 eV is DD-RSH-CAM's by our DFT code. DD-RSH-CAM's share of exact exchange falls from 100% at short range to 14% at long range, which is the inverse of the crystal's electronic permittivity, and is half way between at 0.4 Å.", "As the Fermi level rises through the gap, the defect's charge goes from +2 to 0, then −1, then −2. (+2/0) lies 1.23 eV above the valence-band top and 1.80 eV below the conduction-band bottom. It takes more than one electron at once (negative U), and there the charge +1 lies 0.30 eV higher. (0/−1) lies 2.19 eV above the valence-band top and 0.85 eV below the conduction-band bottom. (−1/−2) lies 2.60 eV above the valence-band top and 0.44 eV below the conduction-band bottom.", "Counting from the valence-band top, the study from r²SCAN's energies, in HSE06's gap of 2.7 eV, has (+2/0) at 0.83 eV; (0/−1) at 2.01 eV; (−1/−2) at 2.30 eV. That puts (+2/0) 1.91 eV, (0/−1) 0.73 eV and (−1/−2) 0.44 eV below HSE06's conduction-band bottom.", "At a charge of +2, its 2 nearest B (at first 1.94 Å away) move about 0.8 Å outwards. At a charge of 0, one Ag atom nearby moves 2.3 Å, into the empty site, and then has 2 B at 2.21 to 2.25 Å and 1 Ag at 2.86 Å. At a charge of −1, with one unpaired electron and 65% of the atoms' spin on two B and one Ag, one Ag atom nearby moves 2.3 Å, into the empty site, and then has 2 B at 2.21 Å and 2 Ag at 2.78 to 3.15 Å. At a charge of −2, one Ag atom nearby moves 2.6 Å, into the empty site, and then has 2 B at 2.13 Å and 2 Ag at 2.70 to 3.03 Å.", "At a charge of −2 at least one starting structure didn't settle, or rearranged the whole cell, and is left out.", "At a charge of 0, −1 and −2 it has in effect become Ag on S's site beside a vacancy of Ag. No barrier to that change was calculated, so a plain vacancy may persist, with other levels. Only the nearest neighbours are listed, so longer bonds may be left out."]}, "run_times": {"this_property": ["Our DFT code, r²SCAN DFPT permittivity and Born charges with their ground state (8 atoms, 120 k-points, further k-points of its own for the field's response): 18 s on 16 vCPUs (AMD EPYC).", "Our DFT code, RPA@r²SCAN dielectric matrix at one q-point with its ground state (8 atoms, 4 k-points, 1,206 empty bands, 150 eV screening cutoff): 19 s on 16 vCPUs (Intel Xeon).", "Our DFT code, DD-RSH-CAM single point (8 atoms, 75 k-points): 59 s on 16 vCPUs (Intel Xeon).", "Our DFT code, DD-RSH-CAM's screened stand-in single point with band energies (8 atoms, 75 k-points, bands at 6 k-points): 69 s on 16 vCPUs (Intel Xeon).", "Our DFT code, r²SCAN single point (8 atoms, 72 k-points): 8 s on 4 vCPUs (Intel Xeon).", "Our DFT code, HSE06 single point with band energies (8 atoms, 75 k-points, bands at 6 k-points): 50 s on 16 vCPUs (Intel Xeon).", "Our DFT code, r²SCAN single point with band energies (8 atoms, 135 k-points, bands at 4 k-points): 12 s on 4 vCPUs (Intel Xeon).", "Our DFT code, r²SCAN DFPT Γ-point phonons, permittivity and Born charges with their ground state (8 atoms, 120 k-points, further k-points of its own for the field's response): 37 s on 16 vCPUs (AMD EPYC).", "pydefect, finite-size charge corrections, 20 runs: 1 to 4 s each on 4 vCPUs, summing to 45 s.", "Its runs, timed or not, include those on the perfect crystal, and the semilocal search for the defect's structures."]}}